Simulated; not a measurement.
{"formula": "Ca4Bi2N", "space_group": "I4/mmm", "property": "orbital make-up of the electronic states", "method": {"name": "r²SCAN+rVV10, with Löwdin's projections of the states", "program": "our DFT code", "known_error": "In our tests on 61 crystals, our DFT code and VASP agreed within 0.05 eV on a centre and 1 point on a share nine times in ten, but another choice of orbitals often changes a share by 10 to 60% of itself, and typically moves a centre by 0.1 eV, or by 0.3 for an early metal's d and 0.7 for a metal's p."}, "notes": ["Our DFT code projects the states on free atoms' orbitals, made orthogonal by Löwdin's method, and our own script averages over energy, so counts and shares are approximate.", "A shell's centre is the mean energy of the middle 80% of its filled states, over all its element's atoms, and its marks are the means around their 10% and 90% points. Its count includes its share of the bonds, so a formally empty shell has one too.", "What a shell has below the lowest energy that is counted, as in the 2s bands of N, O and F, is left out, so its count can be short.", "Energies are from the Fermi level, and states are counted down to −12 eV, or −17 for Bi 6s. A shell may have gaps between its marks, so its centre is a mean and needn't be a level. Weight in a distant band can pull a mark far out, and the centre too.", "Densities of states are of both spins, and are converged to about 5%, except beside narrow peaks and in dips. Those at the Fermi level are averaged over about 0.1 eV, so beside a steep edge they take in its tail.", "The rest of the states lies in shells that aren't named, such as most elements' outer s, or in no orbital, as between the atoms. Most metals' empty p shells aren't projected on, so their neighbours' counts and shares take in part of that weight.", "The empty d shell of Ca is projected on for the shares, and not for the counts.", "The d shell of Ca is wide enough to take in part of the neighbours' states, so its weight at the Fermi level can be too high.", "These states are calculated without spin–orbit coupling, which would split Bi 6p."], "structure": {"cell": {"a": 4.806, "c": 16.148}, "sites": [["Ca", "4c", 0, 0.5, 0], ["Ca", "4e", 0, 0, 0.1553], ["Bi", "4e", 0, 0, 0.3571], ["N", "2a", 0, 0, 0]], "relaxed_in": "r²SCAN+rVV10", "starting_structure": "a calculated one from the Alexandria database"}, "values": {"filled_shells": {"Bi 6s": {"electrons_per_atom": 1.8, "centre_eV": -9.69, "lower_mark_eV": -9.9, "upper_mark_eV": -9.4}, "Bi 6p": {"electrons_per_atom": 4.7, "centre_eV": -1.01, "lower_mark_eV": -2.3, "upper_mark_eV": -0.3}, "N 2p": {"electrons_per_atom": 4.8, "centre_eV": -1.25, "lower_mark_eV": -2.3, "upper_mark_eV": -0.6}}, "states_at_the_fermi_level_per_eV_per_atom": 0.41, "mean_states_per_eV_per_atom_in_ranges_from_the_fermi_level": {"−1.5 to 0 eV": 1.09, "−0.3 to 0 eV": 0.69, "0 to 0.3 eV": 0.29, "0 to 1.5 eV": 0.095}, "shares_at_the_fermi_level_percent": {"Bi 6p": 60, "Ca 3d": 22, "N 2p": 15, "the rest": 2}, "states_at_the_fermi_level_per_eV_per_atom_of_its_element": {"Ca 3d": 0.16, "Bi 6s": 0.004, "Bi 6p": 0.85, "N 2p": 0.44}}, "ground_state": {"method": "r²SCAN+rVV10", "program": "our DFT code", "energy_above_hull_meV_per_atom": 56, "magnetic_order": "none"}, "notes_on_the_results": {"notes": ["Within 1.5 eV of the Fermi level the density of states, per eV and atom and averaged over about 0.1 eV, is highest (2.19) at −0.80 eV. It stays above half of that from −0.97 to −0.63 eV. Within 1.5 eV of the Fermi level it is lowest (0.000) at +1.40 eV."]}, "run_times": {"this_property": ["Our DFT code, r²SCAN+rVV10 single point with density of states, 2 runs (7 atoms, 8×8×8 k-mesh, 14×14×14 k-mesh for the density of states): 17 to 22 s each on 16 vCPUs (AMD EPYC).", "Of these, the runs added for the analysis of the shells (methods run: r²SCAN+rVV10) used 4.5 vCPU-minutes.", "Of these, the runs added for the analysis of the Fermi level (methods run: r²SCAN+rVV10) used 5.9 vCPU-minutes.", "A calculation may also rest on runs that weren't added for it."]}}